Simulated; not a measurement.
{"formula": "Ba2Pd2In3", "space_group": "C2/m", "property": "optical response and colour of a metal", "method": {"name": "r²SCAN", "program": "dft", "known_error": "In our tests on 21 metals, its reflectance near 633 nm missed the measured one by 4 percentage points in the median, but by 19 to 28 in copper, TiN and AuAl₂, and in an earlier test by 38 in VN."}, "notes": ["The spectrum is that of independent particles, without local fields or spin–orbit coupling. The free electrons' damping isn't calculated, but taken as 0.1 eV. The transitions between bands are smeared by 0.1 eV, and their lifetimes, which would smooth peaks and dips, are left out.", "A reflectance is a flat surface's at normal incidence, and the colour is that of its mirror reflection in daylight. They and ε are means over polarisations. The film is free-standing and has that mean ε, and the sunlight is AM1.5G. The sphere is far smaller than the wavelength, and a value for a range is a mean over photon energy.", "The lowest plasmon is taken as the first energy at which ε₁ rises through zero with an ε₂ under 2, or under 5 if that zero is sharp. The strongest peak of energy loss can lie far higher. Over 8 eV ε₁ often grazes zero, so the plasmon can be many eV wide, and another zero could have counted. Its energy hasn't been tested against measurement."], "values": {"unscreened_plasma_energy_of_free_electrons_eV": 3.49, "least_unscreened_plasma_energy_over_polarisations_eV": 2.83, "polarisation_of_plasmon_and_onset": "in the direction in which the crystal conducts best", "lowest_plasmon_eV": 9.94, "interband_onset_eV": null, "reflectance_percent": {"450 nm": 45, "550 nm": 55, "633 nm": 54, "650 nm": 54}, "permittivity_at_633_nm": {"ε1": -2.9, "ε2": 16}, "interband_ε2": {"0.5 eV": 55, "0.75 eV": 36, "1 eV": 28, "1.25 eV": 23, "1.5 eV": 18, "2 eV": 16, "3 eV": 9.1, "5 eV": 4.4}, "plasmonic_quality_−ε1/ε2_at_633_nm": 0.18, "colour_CIELAB": {"L*": 78, "a*": -1, "b*": 8, "C*": 8}, "sunlight_absorbed_by_an_opaque_piece_percent": 42, "daylight_through_a_10_nm_film_percent": 32, "width_of_hyperbolic_range_eV": 0.0, "absorption_of_a_small_sphere_in_water_um2_per_um3": {"400 to 700 nm": 23, "700 to 1350 nm": 6.9}, "mean_interband_ε2_from_800_to_2500_nm": 30}, "structure": {"cell": {"a": 12.033, "b": 4.495, "c": 8.246, "beta": 120.17}, "sites": [["Ba", "4i", 0.3647, 0, 0.2331], ["Pd", "4i", 0.3724, 0, 0.7958], ["In", "2a", 0, 0, 0], ["In", "4i", 0.1497, 0, 0.4371]], "relaxed_in": "r²SCAN", "starting_structure": "a calculated one from the Alexandria database"}, "ground_state": {"method": "r²SCAN", "program": "dft", "energy_above_hull_meV_per_atom": 34, "magnetic_order": "none"}, "notes_on_the_results": {"notes": ["The free electrons' plasma energy is 3.49 eV (4.2 along b, 3.3 nearly perpendicular to the ab plane and 2.8 at 5° from a). The plasmon is given for light polarised in the direction in which the crystal conducts best. With the transitions between bands, the lowest plasmon lies at 9.94 eV, where that polarisation's ε₁ rises through zero and ε₂, with the free electrons' part, is 0.92.", "For light polarised in the direction in which the crystal conducts best, the ε₂ of the transitions between bands is already over 1 at 0.3 eV, the lowest energy that is looked at, so no onset is given. A clear window, in which it stays under 1 just above the plasmon, is looked for only where the plasmon lies under 5 eV.", "At 633 nm, by axis, ε is −7.6 + 15i along b, −1.4 + 12i at 11° from a and 0.46 + 21i at 41° from c. Depending on the polarisation, the reflectance runs from 48 to 61%, a contrast of 14 points by the unrounded values.", "The absorption of a small sphere of it in water has no strong, clear peak between 0.5 and 5 eV, but rises to 94 μm² per μm³ by 5 eV. The sphere's plasmon needs ε₁ near −3.5 and a small ε₂.", "From 4.69 eV to 6.10 eV, ε₁ is negative for one polarisation and positive for another, and that is the widest of several such stretches. But to count as hyperbolic it has to be larger in size than ε₂ in both, and no such range is 0.05 eV wide. Within that stretch it comes nearest at 5.24 eV, where ε is −2.0 + 4.1i at 41° from c and 0.95 + 4.8i at 11° from a."]}, "run_times": {"this_property": ["r²SCAN single point with independent-particle optics (7 atoms, 300 k-points, 122 bands, k·p interpolation between the k-points): 3.0 min on 4 vCPUs (AMD EPYC)."]}}